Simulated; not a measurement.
{"formula": "CsCr3O8", "space_group": "Pnma", "property": "magnetic ordering temperature, exchange couplings and magnons", "method": {"name": "r²SCAN+U (U = 1 eV on Cr) fit to collinear orders' energies, with a classical Monte Carlo", "program": "The DFT code and UppASD 6.0.2", "known_error": "On oxides and fluorides with a U it was mostly too low, and came within a quarter of the measured ordering temperature for 7 of 9 in our first test but only 1 of 11 in a second, where it gave 0.1 to 2 times the measured one, and it was far too high for a ferromagnetic iodide."}, "notes": ["These values belong to the calculated collinear order, which may well not be the real one, and another order would have others.", "The couplings are from the energies of collinear orders, with the relaxed crystal held. 13 runs were made, in cells of up to 96 atoms. The k-meshes have 8 to 15 points.", "The model leaves out anisotropy, which can hold a collinear order against a small gain.", "The Curie–Weiss temperature is much rougher than an ordering temperature, and can have the wrong sign where couplings compete.", "A coupling's neighbours are the number of such pairs that an atom of its first site has, on average.", "With the same couplings, quantum spins S would have mean-field and Curie–Weiss temperatures (S + 1)/S times as large as these classical ones.", "With a U the couplings and magnons may still be too strong. Classical spins order too low, which can hide that in the temperature.", "An element's sites are numbered as they come in the structure.", "The remaining notes are on the crystal's structure and ground state.", "A real form can lie above another if it is made at high pressure or temperature. DFT can also misrank two forms, as r²SCAN puts rutile above anatase, and hcp Co above bcc.", "In our tests on oxides, the gap in r²SCAN with a U missed measured ones by 0.5 eV on average, and was about as often too wide as too narrow.", "r²SCAN+U can choose the wrong magnetic order, or give one to a crystal that really has none."], "caution": "Some of these results are doubtful; see the notes after them.", "structure": {"cell": {"a": 16.205, "b": 5.493, "c": 8.339}, "sites": [["Cs", "4c", 0.22, 0.25, 0.0115], ["Cr", "4c", 0.1083, 0.25, 0.5447], ["Cr", "4c", 0.4193, 0.25, 0.634], ["Cr", "4c", 0.4554, 0.25, 0.2398], ["O", "4c", 0.0165, 0.25, 0.4621], ["O", "4c", 0.1795, 0.25, 0.4131], ["O", "4c", 0.3344, 0.25, 0.7308], ["O", "4c", 0.3934, 0.25, 0.4401], ["O", "8d", 0.0279, -0.0021, 0.1758], ["O", "8d", 0.1198, 0.0008, 0.6581]], "relaxed_in": "r²SCAN+U (U = 1 eV on Cr)", "starting_structure": "a measured one from the Crystallography Open Database"}, "values": {"neel_temperature_K": null, "mean_field_temperature_K": null, "curie_weiss_temperature_K": -26, "model_keeps_the_order": false, "magnon_bandwidth_meV": null, "mean_spins_with_what_they_induce_μB": {"Cr3": 3.0}, "chief_couplings": [{"pair": "Cr3–Cr3", "distance_Å": 5.06, "neighbours": 2, "spins": "parallel", "J_meV": 2.28}, {"pair": "Cr3–Cr3", "distance_Å": 5.34, "neighbours": 2, "spins": "opposed", "J_meV": -3.49}, {"pair": "Cr3–Cr3", "distance_Å": 5.49, "neighbours": 2, "spins": "parallel", "J_meV": -2.18}, {"pair": "Cr3–Cr3", "distance_Å": 8.1, "neighbours": 2, "spins": "half opposed", "J_meV": 0.0}, {"pair": "Cr3–Cr3", "distance_Å": 8.32, "neighbours": 4, "spins": "half opposed", "J_meV": 0.0}, {"pair": "Cr3–Cr3", "distance_Å": 8.34, "neighbours": 2, "spins": "opposed", "J_meV": 0.02}]}, "ground_state": {"method": "r²SCAN+U", "program": "dft", "energy_above_hull_meV_per_atom": 6, "magnetic_order": "antiferromagnetic"}, "notes_on_the_results": {"notes": ["They are fitted to E = −Σ J e·e over pairs of unit vectors, so a positive J favours parallel spins. There are 6 couplings, out to 8.3 Å, which take in those of longer bonds. The fit misses the energies by 0.01 meV per spin, where those energies span 12 meV per spin.", "All of one atom's couplings add up to: Cr3 +7.14 meV. In such a sum each counts as positive where it favours this order. In the model, parallel spins lie 6.9 meV per spin above this order, with the structure held.", "Cooled in UppASD, the model ends in a spiral or canted state, 0.49 meV per spin below this order. That gain is 12.1% of the cooled state's energy. In that state the Cr3–Cr3 pairs at 5.34 Å that are opposed in this order have a mean cosine of −0.65, and the Cr3–Cr3 pairs at 5.49 Å that are parallel in this order have a mean cosine of −0.14.", "In a classical Monte Carlo (UppASD) the cooled state orders at 5.2 K, against 31 K in mean field. Since that state isn't the collinear order that was calculated, neither of its temperatures is given as a value. In two directions or three the order has next to no stiffness against a slow twist, since its couplings are weak there, or cancel. The Monte Carlo's figure then rests on what little holds the order together, and on the shape of the sample that was simulated, so it isn't given as a value. Whether and where the real crystal orders would also depend on quantum fluctuations and on the anisotropy, which is left out.", "The remaining notes are on the crystal's structure and ground state.", "The crystal lies 6 meV per atom above another structure of this formula, one built by analogy with a form of RbCr₃O₈, in space group C2/m."]}, "run_times": {"this_property": ["r²SCAN+U single point, 13 runs (spin-polarised): from 17 s (48 atoms, 12 k-points) to 73 s (96 atoms, 15 k-points) on 16 vCPUs (AMD EPYC), summing to 8.2 min.", "UppASD, classical Heisenberg Monte Carlo temperature scan with the model's ground state (8 spins and 56 couplings per cell, supercells of some thousands of spins): 75 s on 16 vCPUs (AMD EPYC).", "Together these used 2.5 vCPU-hours."]}}